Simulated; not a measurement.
{"formula": "Sn2(SO4)3", "space_group": "P-1", "property": "point defect", "of": {"defect": "interstitial H"}, "method": {"name": "HSE06 supercell at one k-point, with the atoms held where r²SCAN+rVV10 left them after a search in PBEsol, and corrected for its size", "program": "VASP 6.6.1, with our DFT code for the band gap and the permittivities, and pydefect 0.10.1 for the correction", "known_error": "Hydrogen's levels were 0.09 eV from measured ones on average in eight semiconductors, though in wide gaps it came out deep where a shallow state is also seen."}, "notes": ["Charges from +1 to −3 were calculated, in a supercell of 102 atoms whose images lie 10.5 Å apart. There, at one mean-value k-point, away from Γ, VASP relaxed 19 defect structures with PBEsol, and then, with r²SCAN+rVV10, the best at each charge that the defect held. A relaxation stops, often at its first step in the second functional, once it is predicted to gain under 4 meV more in the first or 8 meV in the second, and that gain is counted. One that runs out of steps may have up to 50 meV left. The size correction (after Kumagai and Oba) uses a static permittivity of 7 to 23 by axis.", "VASP then ran HSE06 on six of the defect's structures and on the perfect cell, with the atoms held. Those are the states that were stable in r²SCAN or might become so, and the hybrid hasn't tested any other charge. The valence-band top is the perfect cell's highest level, moved by r²SCAN's step from its k-point to the true top, and the gap of 4.6 eV is HSE06's by our DFT code. These values leave out spin–orbit coupling, which hardly changes the ground state's gap.", "The study in r²SCAN has these doubts. A charge more negative than −1 would be unusual for this defect, and isn't counted. Its last electrons may be trapped on the host's atoms beside it. Whether a charge more negative than −1 is stable isn't known, since that turns on an energy that this method can't give. The hybrid ran only on its structures, so a level beside a charge of −3 isn't settled here either.", "Only its likeliest places were calculated, so a lower one may have been missed. Only the nearest neighbours are listed, so longer bonds may be left out.", "The remaining notes are on the crystal's structure and ground state.", "The gap in r²SCAN+rVV10 is typically 20 to 30% too narrow, by our tests."], "caution": "Some of these results are doubtful; see the notes after them.", "structure": {"cell": {"a": 4.828, "b": 8.041, "c": 12.093, "alpha": 88.97, "beta": 86.57, "gamma": 73.51}, "sites": [["Sn", "1a", 0, 0, 0], ["Sn", "1b", 0, 0, 0.5], ["Sn", "2i", 0.2069, 0.4897, 0.2432], ["S", "2i", 0.1391, 0.8409, 0.7505], ["S", "2i", 0.3719, 0.289, 0.513], ["S", "2i", 0.3667, 0.2824, 0.9563], ["O", "2i", 0.0395, 0.6986, 0.7107], ["O", "2i", 0.0642, 0.0672, 0.157], ["O", "2i", 0.1186, 0.9751, 0.6612], ["O", "2i", 0.1901, 0.3638, 0.6081], ["O", "2i", 0.2048, 0.3621, 0.0552], ["O", "2i", 0.2842, 0.1395, 0.4661], ["O", "2i", 0.2966, 0.114, 0.9317], ["O", "2i", 0.3105, 0.7709, 0.0259], ["O", "2i", 0.3234, 0.7882, 0.4485], ["O", "2i", 0.3208, 0.3906, 0.8582], ["O", "2i", 0.3857, 0.4062, 0.4214], ["O", "2i", 0.4337, 0.7841, 0.7851]], "relaxed_in": "r²SCAN+rVV10", "starting_structure": "a calculated one from the Open Quantum Materials Database"}, "values": {"host_band_gap_eV": 4.62, "stable_charges": [1, -1], "further_charges_may_be_stable": true, "transition_levels": [{"charges": "+1/-1", "above_valence_band_eV": 2.68, "below_conduction_band_eV": 1.94}]}, "ground_state": {"method": "r²SCAN+rVV10", "program": "our DFT code", "energy_above_hull_meV_per_atom": 5, "magnetic_order": "none"}, "notes_on_the_results": {"notes": ["As the Fermi level rises through the gap, the defect's charge seems to go from +1 to −1, then −3. (+1/−1) lies 2.68 eV above the valence-band top and 1.94 eV below the conduction-band bottom. It takes more than one electron at once (negative U), and there the charge 0 lies 0.59 eV higher. (−1/−3) isn't settled, and came out 2.73 eV above the valence-band top and 1.89 eV below the conduction-band bottom. It takes more than one electron at once (negative U), and there the charge −2 lies 0.76 eV higher.", "Counting from the valence-band top, the study from r²SCAN+rVV10's energies, in the same gap, has (+1/−1) at 2.67 eV; (−1/−3) at 2.73 eV. Not all of that study's levels are settled.", "At a charge of +1, it has 1 O at 1.04 Å. At a charge of −1, it has 2 O at 1.19 Å, and 3 O atoms have moved 0.6 to 0.7 Å off their sites. At a charge of −3, it has 1 O at 1.03 Å, and 3 O atoms have moved 0.8 to 1.0 Å off their sites.", "In r²SCAN+rVV10 the lowest state at a charge of −1 came from the proton's own structure, and lies 0.05 eV below the best from the other starting structures.", "HSE06 often makes so wide a gap too narrow, by a few tenths of an eV or, in the widest, by over 2 eV, so levels may lie further from one edge or both than is given, and one just inside the true gap may be missed."]}, "run_times": {"this_property": ["Our DFT code, r²SCAN single point, 2 runs (34 atoms): 9 s (24 k-points) and 26 s (96 k-points) on 16 vCPUs (AMD EPYC).", "Our DFT code, r²SCAN single point with band energies, 4 runs (34 atoms): from 18 s (48 k-points, bands at 4 k-points) to 66 s (24 k-points, bands at 74 k-points) on 16 vCPUs (AMD EPYC), summing to 2.2 min.", "Our DFT code, HSE06 single point with band energies (34 atoms, 16 k-points, bands at 5 k-points): 4.7 min on 16 vCPUs (AMD EPYC).", "Our DFT code, r²SCAN DFPT Γ-point phonons, permittivity and Born charges with their ground state (34 atoms, 24 k-points, further k-points of its own for the field's response): 2.3 min on 16 vCPUs (AMD EPYC).", "pydefect, finite-size charge corrections, 27 runs: 2 to 4 s each on 4 vCPUs, summing to 84 s.", "Its runs, timed or not, include those on the perfect crystal, and the semilocal search for the defect's structures."]}}